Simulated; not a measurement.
{"series": "Loss of Cl from BCl2Z as a radical, in the gas", "what_changes": "the ligand Z, which stays", "about": "These values are gathered from the members' own records, and the series may have further members that aren't given here. A pair of members is compared in the methods that have both. The methods disagree on it if two put it in opposite orders, each by more than any stated margin, and it's otherwise too close to tell if one is within that margin. Signs are counted likewise. A percentage is null where the mean size is within the margin. Agreement between methods doesn't show that they're right.", "quantities": [{"quantity": "the reaction's enthalpy at 298 K, in kJ/mol", "methods_and_checks": ["Single points, in Gaussian bases, on PBE0-D3(BJ) structures, with shared vibrational and spin–orbit terms. CCSD(T) is in a triple-zeta basis, with MP2's correction to quadruple zeta. A member may never have been made. The check that follows covers only the members that are marked as within it. On 36 measured main-group bond enthalpies (nearly all to H, halogens or alkyls, and none of them to Ga or In), ωB97M-V is off by a mean of 10 kJ/mol (3.1%), and passes the marks that were set beforehand."], "members": [{"member": "BCpCl2 (Z = Cp)", "ωB97M-V": 489.0, "PBE0-D3(BJ)": 467.2, "r²SCAN-D4": 468.0, "ωB97M(2)": 493.0, "CCSD(T)": 492.1}, {"member": "BHCl2 (Z = H)", "ωB97M-V": 517.1, "PBE0-D3(BJ)": 504.6, "r²SCAN-D4": 498.5, "ωB97M(2)": 511.5, "CCSD(T)": 502.8}, {"member": "BMeCl2 (Z = Me)", "ωB97M-V": 515.7, "PBE0-D3(BJ)": 500.9, "r²SCAN-D4": 494.7, "ωB97M(2)": 510.3, "CCSD(T)": 501.8}, {"member": "BEtCl2 (Z = Et)", "ωB97M-V": 517.5, "PBE0-D3(BJ)": 501.9, "r²SCAN-D4": 495.7, "ωB97M(2)": 511.6, "CCSD(T)": 502.9}, {"member": "B(CF3)Cl2 (Z = CF3, trifluoromethyl)", "ωB97M-V": 518.6, "PBE0-D3(BJ)": 503.8, "r²SCAN-D4": 498.7, "ωB97M(2)": 512.8, "CCSD(T)": 504.2}, {"member": "B(SiH3)Cl2 (Z = SiH3, silyl)", "ωB97M-V": 499.0, "PBE0-D3(BJ)": 487.4, "r²SCAN-D4": 481.5, "ωB97M(2)": 495.5, "CCSD(T)": 486.2}, {"member": "BFCl2 (Z = F)", "ωB97M-V": 511.9, "PBE0-D3(BJ)": 497.1, "r²SCAN-D4": 491.7, "ωB97M(2)": 505.3, "CCSD(T)": 497.5}, {"member": "BCl3 (Z = Cl)", "ωB97M-V": 503.8, "PBE0-D3(BJ)": 488.6, "r²SCAN-D4": 481.4, "ωB97M(2)": 497.6, "CCSD(T)": 488.1}, {"member": "BCl2Br (Z = Br)", "ωB97M-V": 501.1, "PBE0-D3(BJ)": 486.0, "r²SCAN-D4": 478.4, "ωB97M(2)": 495.3, "CCSD(T)": 485.2}, {"member": "BCl2I (Z = I)", "ωB97M-V": 496.6, "PBE0-D3(BJ)": 481.5, "r²SCAN-D4": 473.3, "ωB97M(2)": 491.0, "CCSD(T)": 479.9}, {"member": "BCl2(NH2) (Z = NH2, amido)", "ωB97M-V": 513.3, "PBE0-D3(BJ)": 497.3, "r²SCAN-D4": 490.5, "ωB97M(2)": 506.9, "CCSD(T)": 498.5}, {"member": "BCl2(NMe2) (Z = NMe2, dimethylamido)", "ωB97M-V": 510.6, "PBE0-D3(BJ)": 493.4, "r²SCAN-D4": 485.9, "ωB97M(2)": 503.6, "CCSD(T)": 495.3}, {"member": "BCl2(NEtMe) (Z = NEtMe, ethylmethylamido)", "ωB97M-V": 511.8, "PBE0-D3(BJ)": 493.9, "r²SCAN-D4": 486.6, "ωB97M(2)": 504.7, "CCSD(T)": 496.4}, {"member": "BCl2(NEt2) (Z = NEt2, diethylamido)", "ωB97M-V": 514.0, "PBE0-D3(BJ)": 495.8, "r²SCAN-D4": 488.8, "ωB97M(2)": 506.8, "CCSD(T)": 498.4}, {"member": "BCl2(OH) (Z = OH, hydroxo)", "ωB97M-V": 509.3, "PBE0-D3(BJ)": 494.6, "r²SCAN-D4": 488.8, "ωB97M(2)": 503.1, "CCSD(T)": 495.1}, {"member": "BCl2(OMe) (Z = OMe, methoxo)", "ωB97M-V": 511.1, "PBE0-D3(BJ)": 494.8, "r²SCAN-D4": 489.7, "ωB97M(2)": 504.3, "CCSD(T)": 496.3}, {"member": "BCl2(OEt) (Z = OEt, ethoxo)", "ωB97M-V": 510.9, "PBE0-D3(BJ)": 494.8, "r²SCAN-D4": 489.2, "ωB97M(2)": 503.9, "CCSD(T)": 496.3}, {"member": "BCl2(OiPr) (Z = OiPr, isopropoxo)", "ωB97M-V": 510.6, "PBE0-D3(BJ)": 494.2, "r²SCAN-D4": 488.5, "ωB97M(2)": 503.5, "CCSD(T)": 495.9}, {"member": "BCl2(OtBu) (Z = OtBu, tert-butoxo)", "ωB97M-V": 502.7, "PBE0-D3(BJ)": 485.7, "r²SCAN-D4": 479.3, "ωB97M(2)": 495.1, "CCSD(T)": 487.6}, {"member": "BCl2(OSiH3) (Z = OSiH3, siloxo)", "ωB97M-V": 509.2, "PBE0-D3(BJ)": 494.0, "r²SCAN-D4": 488.3, "ωB97M(2)": 502.5, "CCSD(T)": 494.8}, {"member": "BCl2(acac) (Z = acac, acetylacetonato)", "ωB97M-V": 328.8, "PBE0-D3(BJ)": 319.5, "r²SCAN-D4": 320.7, "ωB97M(2)": 330.5, "CCSD(T)": 315.2}, {"member": "BCl2(Me-amd) (Z = Me-amd, N,N'-dimethylacetamidinato)", "ωB97M-V": 437.1, "PBE0-D3(BJ)": 425.6, "r²SCAN-D4": 422.1, "ωB97M(2)": 437.2, "CCSD(T)": 429.6}], "agreement": {"margin": 4.0, "all methods": {"on_each_member's_sign": {"agree": 22, "disagree": 0}, "on_each_pair's_order": {"agree": 156, "disagree": 4, "too_close_to_tell": 71}}, "PBE0-D3(BJ) against ωB97M-V": {"on_each_member's_sign": {"agree": 22, "disagree": 0}, "on_each_pair's_order": {"agree": 166, "disagree": 0, "too_close_to_tell": 65}, "mean_difference": -15.3, "mean_absolute_difference_as_percent_of_the_mean_size": 3.1, "mean_absolute_difference_in_changes_between_members_as_percent_of_their_mean_size": 9.5}, "r²SCAN-D4 against ωB97M-V": {"on_each_member's_sign": {"agree": 22, "disagree": 0}, "on_each_pair's_order": {"agree": 165, "disagree": 0, "too_close_to_tell": 66}, "mean_difference": -20.9, "mean_absolute_difference_as_percent_of_the_mean_size": 4.2, "mean_absolute_difference_in_changes_between_members_as_percent_of_their_mean_size": 12.7}, "ωB97M(2) against ωB97M-V": {"on_each_member's_sign": {"agree": 22, "disagree": 0}, "on_each_pair's_order": {"agree": 164, "disagree": 0, "too_close_to_tell": 67}, "mean_difference": -5.17, "mean_absolute_difference_as_percent_of_the_mean_size": 1.1, "mean_absolute_difference_in_changes_between_members_as_percent_of_their_mean_size": 9.6}, "CCSD(T) against ωB97M-V": {"on_each_member's_sign": {"agree": 22, "disagree": 0}, "on_each_pair's_order": {"agree": 157, "disagree": 4, "too_close_to_tell": 70}, "mean_difference": -13.6, "mean_absolute_difference_as_percent_of_the_mean_size": 2.8, "mean_absolute_difference_in_changes_between_members_as_percent_of_their_mean_size": 10.3}}}, {"quantity": "the length of the bond that breaks, in Å", "methods_and_checks": ["Relaxed in PBE0-D3(BJ), in the DFT code. On 33 measured gas-phase bond lengths, PBE0-D3(BJ) is off by a mean of 0.009 Å (0.5%), and passes the marks that were set beforehand."], "members": [{"member": "BCpCl2 (Z = Cp)", "PBE0-D3(BJ)": 1.754}, {"member": "BHCl2 (Z = H)", "PBE0-D3(BJ)": 1.734}, {"member": "BMeCl2 (Z = Me)", "PBE0-D3(BJ)": 1.751}, {"member": "BEtCl2 (Z = Et)", "PBE0-D3(BJ)": 1.754}, {"member": "B(CF3)Cl2 (Z = CF3, trifluoromethyl)", "PBE0-D3(BJ)": 1.723}, {"member": "B(SiH3)Cl2 (Z = SiH3, silyl)", "PBE0-D3(BJ)": 1.744}, {"member": "BFCl2 (Z = F)", "PBE0-D3(BJ)": 1.739}, {"member": "BCl3 (Z = Cl)", "PBE0-D3(BJ)": 1.737}, {"member": "BCl2Br (Z = Br)", "PBE0-D3(BJ)": 1.735}, {"member": "BCl2I (Z = I)", "PBE0-D3(BJ)": 1.735}, {"member": "BCl2(NH2) (Z = NH2, amido)", "PBE0-D3(BJ)": 1.761}, {"member": "BCl2(NMe2) (Z = NMe2, dimethylamido)", "PBE0-D3(BJ)": 1.769}, {"member": "BCl2(NEtMe) (Z = NEtMe, ethylmethylamido)", "PBE0-D3(BJ)": 1.77}, {"member": "BCl2(NEt2) (Z = NEt2, diethylamido)", "PBE0-D3(BJ)": 1.77}, {"member": "BCl2(OH) (Z = OH, hydroxo)", "PBE0-D3(BJ)": 1.761}, {"member": "BCl2(OMe) (Z = OMe, methoxo)", "PBE0-D3(BJ)": 1.762}, {"member": "BCl2(OEt) (Z = OEt, ethoxo)", "PBE0-D3(BJ)": 1.765}, {"member": "BCl2(OiPr) (Z = OiPr, isopropoxo)", "PBE0-D3(BJ)": 1.765}, {"member": "BCl2(OtBu) (Z = OtBu, tert-butoxo)", "PBE0-D3(BJ)": 1.768}, {"member": "BCl2(OSiH3) (Z = OSiH3, siloxo)", "PBE0-D3(BJ)": 1.765}, {"member": "BCl2(acac) (Z = acac, acetylacetonato)", "PBE0-D3(BJ)": 1.838}, {"member": "BCl2(Me-amd) (Z = Me-amd, N,N'-dimethylacetamidinato)", "PBE0-D3(BJ)": 1.819}]}]}